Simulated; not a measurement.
{"formula": "Sc6P2OS3", "space_group": "C2/m", "property": "relaxed structure and formation energy", "method": {"name": "r²SCAN", "program": "dft", "known_error": "On compounds other than oxides and halides in our tests, it missed measured formation enthalpies by 0.06 eV per atom and volumes by 1.6% on average. Its competing phases and elements may have used any of our builds. Put on one zero, their energies agreed within 0.13 meV per atom in nine of ten, but about one magnetic run in fifty ended in another state."}, "notes": ["A learned potential took the relaxation's first steps, and DFT finished it. No distortion of lower symmetry was looked for, except any that an order of spins or orbitals brings, so the crystal may be unstable against one.", "The hull is built from a list of measured and predicted phases of these elements, in the same method. Most of those were relaxed by a learned potential and then loosely by DFT, which in a few left the potential's cell as it was.", "In our tests the cohesive energies of 22 transition metals missed by 0.4 eV per atom on average, and a compound carries its elements' errors in proportion.", "The states at the Fermi level are averaged over about 0.1 eV.", "A label such as Sc1 counts that element's sites, in the structure's order.", "Our list of phases has no other structure of this formula, so none was compared."], "structure": {"cell": {"a": 15.923, "b": 3.627, "c": 7.304, "beta": 104.11}, "sites": [["Sc", "4i", 0.1465, 0, 0.0767], ["Sc", "4i", 0.1664, 0, 0.5771], ["Sc", "4i", 0.4986, 0, 0.777], ["P", "4i", 0.3347, 0, 0.6717], ["O", "2a", 0, 0, 0], ["S", "2c", 0, 0, 0.5], ["S", "4i", 0.3329, 0, 0.1632]], "relaxed_in": "r²SCAN", "before_relaxation": {"source": "a calculated one from the Alexandria database", "space_group": "C2/m", "cell": {"a": 15.971, "b": 3.631, "c": 7.32, "beta": 104.04}, "sites": [["Sc", "4i", 0.1464, 0, 0.0765], ["Sc", "4i", 0.1663, 0, 0.5775], ["Sc", "4i", 0.4987, 0, 0.7755], ["P", "4i", 0.3346, 0, 0.6713], ["O", "2a", 0, 0, 0], ["S", "2c", 0, 0, 0.5], ["S", "4i", 0.3323, 0, 0.1629]]}}, "values": {"formation_energy_eV_per_atom": -2.1, "energy_above_hull_meV_per_atom": 104, "cohesive_energy_eV_per_atom": 5.65, "band_gap_eV": 0.0, "states_at_fermi_level_per_eV_per_atom": 0.32, "unenhanced_sommerfeld_coefficient_mJ_per_K2_per_mol_of_atoms": 0.76, "density_g_per_cm3": 3.6, "volume_Å3_per_atom": 17.05, "magnetic_order": "none", "dimensions_of_bonding": 3, "is_polar": false, "nearest_neighbours_Å": {"Sc–O": 2.26, "Sc–P": 2.53, "Sc–S": 2.57}, "neighbours": {"Sc1": "1 O at 2.26 Å, 2 P at 2.55 Å, 3 S (2 at 2.60 and 1 at 2.88 Å) and 4 Sc (2 at 3.31 and 2 at 3.33 Å) [ScOP₂S₃ octahedron, uneven bonds, angles 82 to 97°]", "Sc2": "3 P (2 at 2.56 and 1 at 2.60 Å) and 3 S (1 at 2.57 and 2 at 2.62 Å) [ScP₃S₃ octahedron]", "Sc3": "2 O at 2.43 Å, 1 P at 2.53 Å, 3 S (1 at 2.61 and 2 at 2.72 Å) and 5 Sc (1 at 3.25, 2 at 3.31 and 2 at 3.33 Å) [ScO₂PS₃ octahedron, angles 84 to 96°]", "P": "6 Sc at 2.53 to 2.60 Å", "O": "6 Sc (2 at 2.26 and 4 at 2.43 Å)", "S1 and S2": "6 Sc at 2.57 to 2.88 Å"}, "lowest_mixture_of_other_formulas": [{"formula": "Sc3PS2", "space_group": "Immm", "share_of_atoms": 0.5, "formation_energy_eV_per_atom": -2.025, "structure_is_from": "Alexandria"}, {"formula": "Sc2PS", "space_group": "R-3m", "share_of_atoms": 0.333, "formation_energy_eV_per_atom": -1.966, "structure_is_by_analogy": true}, {"formula": "Sc2O3", "space_group": "Ia-3", "share_of_atoms": 0.139, "formation_energy_eV_per_atom": -3.857, "structure_is_from": "the Materials Project"}, {"formula": "Sc", "share_of_atoms": 0.028}], "energy_above_that_mixture_meV_per_atom": 104}, "notes_on_the_results": {"notes": ["Through its 2 P, 1 O and 3 S, Sc1 shares edges with 12 Sc, and corners with 6 Sc (Sc–O/P/S–Sc 173 to 180°). Through its 3 P and 3 S, Sc2 shares edges with 12 Sc, and corners with 6 Sc (Sc–P/S–Sc 173 to 180°). Through its 1 P, 2 O and 3 S, Sc3 shares edges with 12 Sc, and corners with 6 Sc (Sc–O/P/S–Sc 177 to 180°).", "The formation energy is relative to hcp Sc (ferromagnetic in r²SCAN, unlike the real metal; the moments lower that metal by about 40 meV per Sc atom), black P (measured enthalpies usually start from red P or else from white P, which lies higher), O₂ molecules and orthorhombic S₈.", "No lower state came from starting with parallel or opposed spins."]}, "run_times": {"relaxation_and_ground_state": ["The learned potential PET-MAD, first guess at the structure, which DFT may not use (12 atoms): 10 s on 4 vCPUs (AMD EPYC).", "r²SCAN single point, 3 runs (12 atoms): from 14 s (160 k-points, light settings) to 21 s (192 k-points, light settings) on 4 vCPUs (Intel Xeon), summing to 53 s.", "r²SCAN single point, 9 runs: from 9 s (12 atoms, 160 k-points, spin-polarised, light settings) to 46 s (24 atoms, 96 k-points, spin-polarised, light settings) on 16 vCPUs (Intel Xeon), summing to 3.1 min.", "r²SCAN relaxation (12 atoms, 200 k-points, 6 steps): 17 s on 16 vCPUs (Intel Xeon).", "r²SCAN single point with band energies (12 atoms, 240 k-points, bands at 282 k-points): 17 s on 16 vCPUs (Intel Xeon).", "Together these used 64 vCPU-minutes."]}}